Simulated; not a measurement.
{"material": "LaRh₃ on BeTe(001)", "family": "metallic compounds on III–V and II–VI semiconductors", "design": {"semiconductor": "BeTe", "face": "(001)", "contact": "LaRh3"}, "name": "LaRh₃ on BeTe(001)", "semiconductor": "BeTe", "semiconductor_face": "(001)", "contact": "LaRh3", "contact_structure": "relaxed from COD 1539391", "contact_space_group": "R-3m", "spin": "none, so any magnetic order is left out", "terminating_element": null, "segregated_element": null, "method": "Periodic cells of alternating semiconductor and contact, each with two interfaces and its own orientation of the contact, which takes the strain. The learned potential PET-MAD chose each cell's endings and arrangement. Our DFT code then relaxed all but the semiconductor's middle in r²SCAN (PAW, 480 eV). A barrier joins r²SCAN's Fermi level to the bulk's HSE06 band edges through the electrostatic potential in that middle, with spin–orbit coupling in the valence edge. It and the interface energy are means of the cell's two interfaces. The interface energy is against the bulk semiconductor and the strained contact, whose strain energy is the learned potential's, at the chemical potentials given, which are in the middle of any range that is left free, and against the pure element for any added atoms. That with no reservoir has each cell at the potentials that favour it least, of those that the two crystals allow. A relaxation has settled once its forces are under 0.12 eV/Å and the next step promises under 0.03 eV, or once they are under 0.35 eV/Å and two steps have gained under 0.03 eV.", "check_against_measurements": {"summary": "This method failed its comparison with measurements on such contacts. Against 47 published barriers of cleanly laid contacts on III–V crystals, nearly all pure metals and two on an antimony-covered face, it was 0.30 eV off (root mean square), and 0.19 eV too low on average. The difference between two contacts on one crystal was 0.22 eV off, which is worse than the 0.17 eV of predicting none, though the difference between two semiconductors under one metal did beat that. These compounds, the ordered alloys and interface energies are unchecked. So these values are this method's, and aren't known to be a real contact's.", "properties": {}}, "notes": ["every interface is clean and at 0 K; the search lets the outer 3 to 4 Å of each crystal mix, which for a reactive metal can take up most or all of the contact, as that may be only 11 Å thick", "the search is short and can miss the lowest arrangement, and the barriers have no image lowering or band bending", "the k-mesh is shifted to leave out the zone's centre, so states at a band's very edge aren't sampled; a negative barrier means that the Fermi level lies in the band, and its size is rough", "VASP supplied the band edges' small steps from the k-mesh to the true extrema, and the spin–orbit shift", "the comparison with measurements above has no II–VI crystal; in a separate one, electron barriers on ZnS, ZnTe and CdTe were nearly 0.4 eV too low"], "caution": "Some of these results are doubtful; see the notes after them.", "electron_barrier_eV": 1.45, "hole_barrier_eV": 0.96, "hse06_band_gap_eV": 2.41, "interface_energy_J_per_m2": -0.49, "interface_energy_with_no_reservoir_J_per_m2": 0.54, "values_are": "means over the cells", "cells_without_a_result": 0, "barrier_standard_error_eV": 0.22, "barrier_standard_error_is": "from the difference between a cell's two interfaces", "chemical_potentials_against_the_elements_eV": {"Be": -0.47, "Te": -0.47, "La": -1.1, "Rh": -0.37}, "cells": [{"contact_face": "(10-11)", "contact_strains_percent": [6.4, -5.6], "area_angstrom2": 48.1, "formula": "Be24La14Rh28Te28", "electron_barrier_eV": 1.61, "hole_barrier_eV": 0.8, "interface_energy_J_per_m2": -0.61, "rough_electron_barriers_at_the_semiconductors_upper_and_lower_faces_from_the_field_in_its_middle_eV": [2.03, 1.18], "k_mesh": [6, 4, 1], "largest_force_eV_per_angstrom": 0.08, "relaxation_settled": true, "thickest_mixed_layer_angstrom": 1.7, "contact_atoms": 42, "contact_atoms_over_3.6_angstrom_from_the_semiconductors": 31, "structure_from_the_learned_potential": {"lattice_angstrom": [[4.002, 4.002, 0.0], [-8.005, 4.002, 0.0], [-0.161, -0.947, 42.969]], "species": ["Rh", "Rh", "Rh", "Rh", "Rh", "Rh", "La", "La", "Rh", "Rh", "La", "La", "Te", "Te", "Te", "Be", "Be", "Be", "Te", "Te", "Te", "Be", "Be", "Be", "Te", "Te", "Te", "Be", "Be", "Be", "Te", "Te", "Te", "Be", "Be", "Be", "Te", "Te", "Te", "Be", "Be", "Be", "Te", "Te", "Te", "Be", "Be", "Be", "Te", "Te", "Te", "Be", "Be", "Be", "Te", "Te", "Te", "Be", "Be", "Be", "Te", "Te", "Te", "La", "La", "Te", "Rh", "La", "La", "Rh", "Rh", "Rh", "Rh", "Rh", "Rh", "Rh", "La", "Rh", "La", "Rh", "La", "Rh", "Rh", "Rh", "Rh", "Rh", "Rh", "Rh", "La", "Rh", "La", "Rh", "La", "Rh"], "cartesian_positions_angstrom": [[-4.116, 4.11, -17.056], [-2.166, 6.067, -17.063], [0.408, 5.533, -16.544], [0.982, 2.974, -16.39], [-1.018, 0.968, -16.396], [-6.514, 4.474, -15.969], [-1.848, 3.774, -15.02], [-4.354, 6.333, -15.048], [-4.895, 2.828, -14.748], [0.111, 1.833, -14.118], [1.376, 4.551, -13.609], [-5.874, 3.861, -12.788], [-0.016, 2.122, -11.478], [-4.011, 6.006, -11.4], [0.014, 5.963, -11.147], [1.983, 2.043, -9.969], [-1.959, 2.014, -9.896], [-2.017, 5.953, -9.852], [-6.027, 4.022, -8.533], [2.026, 4.004, -8.504], [-1.997, 3.983, -8.454], [-4.018, 4.0, -7.079], [0.019, 4.011, -7.067], [4.004, 4.002, -7.075], [-4.001, 6.002, -5.67], [0.004, 2.0, -5.666], [-0.002, 6.007, -5.663], [-2.001, 2.001, -4.245], [-2.001, 6.004, -4.245], [2.001, 2.001, -4.245], [-2.001, 4.002, -2.83], [-6.004, 4.002, -2.83], [2.001, 4.002, -2.83], [0.0, 0.0, -1.415], [0.0, 4.002, -1.415], [-4.002, 4.002, -1.415], [0.0, 2.001, 0.0], [0.0, 6.004, 0.0], [-4.002, 6.004, 0.0], [-2.001, 6.004, 1.415], [2.001, 2.001, 1.415], [-2.001, 2.001, 1.415], [-6.004, 4.002, 2.83], [2.001, 4.002, 2.83], [-2.001, 4.002, 2.83], [0.0, 4.002, 4.245], [-4.002, 4.002, 4.245], [0.0, 0.0, 4.245], [-0.0, 6.0, 5.655], [-3.995, 6.008, 5.656], [-0.009, 1.996, 5.664], [2.002, 2.006, 7.064], [-1.992, 6.015, 7.08], [-2.017, 1.98, 7.09], [-5.979, 4.029, 8.473], [-2.018, 3.996, 8.476], [1.975, 3.971, 8.52], [-3.965, 7.975, 9.879], [-3.994, 4.067, 9.921], [-0.076, 3.966, 9.935], [-3.998, 2.019, 11.282], [-3.88, 6.067, 11.335], [-0.147, 1.879, 11.415], [1.709, 3.836, 12.897], [-1.542, 6.163, 14.056], [-4.581, 5.245, 14.548], [0.718, 4.285, 15.087], [0.283, 0.85, 15.42], [-2.335, 3.107, 15.643], [2.331, 2.717, 16.513], [-5.291, 4.026, 16.84], [-3.178, 6.053, 16.817], [-0.659, 5.469, 17.0], [-2.092, 1.06, 17.498], [-0.104, 2.937, 17.476], [-7.634, 4.346, 18.108], [-3.072, 3.884, 18.878], [-1.904, 6.694, 19.08], [-5.503, 6.247, 19.52], [-0.956, 1.839, 19.745], [0.105, 4.734, 20.032], [-7.325, 4.115, 20.803], [-4.832, 3.627, 21.387], [-2.8, 5.642, 21.394], [-2.227, 3.045, 21.7], [0.376, 2.468, 22.006], [2.349, 4.463, 21.995], [-5.136, 5.979, 22.581], [-0.561, 5.385, 23.391], [-3.455, 4.278, 23.648], [-6.995, 3.834, 23.883], [1.438, 3.398, 24.3], [-1.408, 2.235, 24.567], [-4.874, 5.7, 25.237]]}, "structure_relaxed_in_r2scan": {"lattice_angstrom": [[4.002, 4.002, 0.0], [-8.005, 4.002, 0.0], [-0.507, -0.66, 42.8]], "species": ["Rh", "Rh", "Rh", "Rh", "Rh", "Rh", "La", "La", "Rh", "Rh", "La", "La", "Te", "Te", "Te", "Be", "Be", "Be", "Te", "Te", "Te", "Be", "Be", "Be", "Te", "Te", "Te", "Be", "Be", "Be", "Te", "Te", "Te", "Be", "Be", "Be", "Te", "Te", "Te", "Be", "Be", "Be", "Te", "Te", "Te", "Be", "Be", "Be", "Te", "Te", "Te", "Be", "Be", "Be", "Te", "Te", "Te", "Be", "Be", "Be", "Te", "Te", "Te", "La", "La", "Te", "Rh", "La", "La", "Rh", "Rh", "Rh", "Rh", "Rh", "Rh", "Rh", "La", "Rh", "La", "Rh", "La", "Rh", "Rh", "Rh", "Rh", "Rh", "Rh", "Rh", "La", "Rh", "La", "Rh", "La", "Rh"], "cartesian_positions_angstrom": [[-3.953, 3.86, -16.782], [-1.888, 5.923, -16.773], [0.654, 5.324, -16.505], [1.222, 2.751, -16.303], [-0.767, 0.76, -16.314], [-6.286, 4.263, -15.442], [-1.76, 3.725, -14.825], [-4.19, 6.162, -14.937], [-4.505, 2.468, -14.363], [0.105, 1.894, -14.009], [1.568, 4.398, -13.686], [-6.126, 4.119, -12.644], [-0.138, 2.271, -11.382], [-4.116, 6.112, -11.311], [-0.086, 6.065, -11.491], [1.87, 2.121, -9.91], [-2.12, 2.092, -9.997], [-2.048, 5.997, -9.949], [-6.058, 4.047, -8.549], [1.929, 4.096, -8.522], [-2.065, 4.041, -8.515], [-4.056, 4.041, -7.095], [-0.049, 4.038, -7.086], [3.954, 4.037, -7.107], [-4.021, 6.034, -5.682], [-0.01, 2.025, -5.68], [-0.02, 6.034, -5.675], [-2.001, 2.001, -4.245], [-2.001, 6.004, -4.245], [2.001, 2.001, -4.245], [-2.001, 4.002, -2.83], [-6.004, 4.002, -2.83], [2.001, 4.002, -2.83], [0.0, 0.0, -1.415], [0.0, 4.002, -1.415], [-4.002, 4.002, -1.415], [0.0, 2.001, 0.0], [0.0, 6.004, 0.0], [-4.002, 6.004, 0.0], [-2.001, 6.004, 1.415], [2.001, 2.001, 1.415], [-2.001, 2.001, 1.415], [-6.004, 4.002, 2.83], [2.001, 4.002, 2.83], [-2.001, 4.002, 2.83], [0.0, 4.002, 4.245], [-4.002, 4.002, 4.245], [0.0, 0.0, 4.245], [0.003, 6.003, 5.648], [-3.994, 6.011, 5.648], [-0.008, 1.998, 5.655], [2.006, 2.014, 7.055], [-1.989, 6.018, 7.071], [-2.013, 1.989, 7.086], [-5.969, 4.033, 8.452], [-2.012, 4.006, 8.471], [1.978, 3.984, 8.499], [-3.949, 7.983, 9.84], [-3.992, 4.074, 9.91], [-0.077, 3.98, 9.927], [-3.998, 2.032, 11.289], [-3.889, 6.084, 11.286], [-0.129, 1.891, 11.373], [1.742, 3.828, 12.856], [-1.515, 6.136, 14.05], [-4.584, 5.211, 14.547], [0.757, 4.257, 15.068], [0.26, 0.762, 15.494], [-2.322, 3.109, 15.638], [2.327, 2.635, 16.475], [-5.219, 3.969, 16.873], [-3.169, 5.985, 16.916], [-0.649, 5.42, 16.961], [-2.096, 0.983, 17.522], [-0.056, 2.914, 17.502], [-7.586, 4.34, 18.138], [-3.011, 3.822, 18.907], [-1.847, 6.656, 19.127], [-5.449, 6.231, 19.444], [-0.939, 1.777, 19.777], [0.13, 4.689, 20.071], [-7.257, 4.083, 20.833], [-4.8, 3.658, 21.434], [-2.863, 5.612, 21.431], [-2.228, 3.039, 21.722], [0.341, 2.391, 22.011], [2.434, 4.472, 22.007], [-5.194, 5.993, 22.6], [-0.605, 5.415, 23.4], [-3.476, 4.294, 23.693], [-7.042, 3.855, 24.071], [1.369, 3.442, 24.26], [-1.515, 2.315, 24.602], [-4.92, 5.744, 25.203]]}}, {"contact_face": "(0001)", "contact_strains_percent": [6.4, 2.4], "area_angstrom2": 80.1, "formula": "Be40La24Rh55Te46", "electron_barrier_eV": 1.29, "hole_barrier_eV": 1.11, "interface_energy_J_per_m2": -0.37, "rough_electron_barriers_at_the_semiconductors_upper_and_lower_faces_from_the_field_in_its_middle_eV": [1.19, 1.4], "k_mesh": [6, 2, 1], "largest_force_eV_per_angstrom": 0.075, "relaxation_settled": true, "thickest_mixed_layer_angstrom": 1.1, "contact_atoms": 79, "contact_atoms_over_3.6_angstrom_from_the_semiconductors": 63, "structure_from_the_learned_potential": {"lattice_angstrom": [[4.002, 4.002, 0.0], [-12.007, 8.005, 0.0], [2.239, 0.534, 44.531]], "species": ["Rh", "Rh", "Rh", "Rh", "Rh", "Rh", "Rh", "Rh", "Rh", "La", "La", "La", "Te", "Rh", "Rh", "La", "La", "La", "Te", "Te", "Te", "Te", "Te", "Be", "Be", "Be", "Be", "Be", "Te", "Te", "Te", "Te", "Te", "Be", "Be", "Be", "Be", "Be", "Te", "Te", "Te", "Te", "Te", "Be", "Be", "Be", "Be", "Be", "Te", "Te", "Te", "Te", "Te", "Be", "Be", "Be", "Be", "Be", "Te", "Te", "Te", "Te", "Te", "Be", "Be", "Be", "Be", "Be", "Te", "Te", "Te", "Te", "Te", "Be", "Be", "Be", "Be", "Be", "Te", "Te", "Te", "Te", "Te", "Be", "Be", "Be", "Be", "Be", "Te", "Te", "Te", "Te", "Te", "Be", "Be", "Be", "Be", "Be", "Te", "Te", "Te", "Te", "Te", "La", "La", "La", "La", "Rh", "La", "La", "Rh", "Rh", "Rh", "Rh", "Rh", "Rh", "Rh", "Rh", "Rh", "Rh", "Rh", "Rh", "Rh", "Rh", "Rh", "Rh", "La", "La", "La", "Rh", "Rh", "Rh", "Rh", "Rh", "Rh", "Rh", "Rh", "Rh", "La", "La", "La", "Rh", "Rh", "Rh", "La", "La", "La", "Rh", "Rh", "Rh", "Rh", "Rh", "Rh", "Rh", "Rh", "Rh", "Rh", "Rh", "Rh", "Rh", "Rh", "Rh", "La", "La", "La"], "cartesian_positions_angstrom": [[-9.151, 10.47, -16.212], [-0.614, 5.631, -16.223], [-11.272, 8.375, -16.129], [-8.42, 7.771, -16.053], [-2.722, 3.677, -16.032], [-5.806, 7.112, -15.964], [1.995, 4.967, -16.009], [-3.835, 9.058, -15.959], [-3.256, 6.316, -15.738], [-0.13, 2.914, -15.142], [-6.339, 10.006, -14.719], [-5.407, 4.131, -14.493], [-9.719, 8.986, -14.022], [0.69, 5.993, -13.894], [-4.124, 7.826, -13.467], [-6.88, 7.182, -13.41], [-2.072, 4.657, -13.168], [2.459, 4.122, -13.065], [-4.175, 6.047, -11.423], [0.045, 2.292, -11.406], [0.09, 6.287, -11.33], [-7.84, 9.874, -11.337], [-8.188, 5.558, -11.266], [-2.058, 6.06, -9.969], [-9.913, 10.002, -9.995], [-6.134, 5.934, -9.922], [-1.919, 2.108, -9.891], [-6.053, 9.937, -9.764], [2.059, 4.032, -8.565], [-9.989, 8.02, -8.514], [-2.006, 7.982, -8.486], [-1.984, 4.085, -8.5], [-6.065, 7.91, -8.44], [0.048, 4.033, -7.106], [-11.986, 8.022, -7.088], [-4.031, 7.97, -7.063], [-3.99, 4.005, -7.066], [-8.039, 7.994, -7.031], [0.008, 2.023, -5.69], [-8.022, 5.979, -5.657], [-8.005, 10.018, -5.667], [0.017, 6.007, -5.673], [-4.002, 5.988, -5.655], [-6.004, 10.006, -4.245], [-2.001, 6.004, -4.245], [-6.004, 6.004, -4.245], [2.001, 2.001, -4.245], [-2.001, 2.001, -4.245], [-10.006, 8.005, -2.83], [-2.001, 8.005, -2.83], [-6.004, 8.005, -2.83], [2.001, 4.002, -2.83], [-2.001, 4.002, -2.83], [-4.002, 8.005, -1.415], [0.0, 4.002, -1.415], [-4.002, 4.002, -1.415], [-8.005, 8.005, -1.415], [4.002, 4.002, -1.415], [-8.005, 6.004, 0.0], [0.0, 6.004, 0.0], [-4.002, 6.004, 0.0], [-8.005, 10.006, 0.0], [0.0, 2.001, 0.0], [-2.001, 6.004, 1.415], [2.001, 2.001, 1.415], [-2.001, 2.001, 1.415], [-6.004, 6.004, 1.415], [-6.004, 10.006, 1.415], [-2.001, 8.005, 2.83], [2.001, 4.002, 2.83], [-2.001, 4.002, 2.83], [-6.004, 8.005, 2.83], [-10.006, 8.005, 2.83], [0.0, 4.002, 4.245], [-8.005, 8.005, 4.245], [4.002, 4.002, 4.245], [-4.002, 4.002, 4.245], [-4.002, 8.005, 4.245], [0.014, 5.993, 5.667], [-8.016, 10.011, 5.683], [0.002, 1.997, 5.67], [-4.004, 6.002, 5.659], [-8.014, 6.009, 5.666], [-1.998, 5.986, 7.051], [-6.01, 6.003, 7.054], [-6.009, 10.023, 7.073], [-1.987, 1.99, 7.079], [1.984, 2.015, 7.089], [-1.988, 7.986, 8.45], [-6.006, 8.017, 8.473], [-1.994, 3.985, 8.488], [-10.031, 8.025, 8.529], [1.988, 4.002, 8.545], [-3.98, 7.934, 9.843], [-8.003, 8.014, 9.88], [-4.006, 3.945, 9.864], [-0.026, 0.056, 9.943], [-0.03, 4.058, 9.942], [-7.906, 5.974, 11.201], [-3.889, 5.937, 11.256], [-0.075, 2.05, 11.398], [-7.986, 9.985, 11.488], [-0.082, 6.042, 11.456], [-10.091, 8.081, 13.084], [-5.657, 7.637, 13.089], [1.882, 4.104, 13.393], [-2.118, 4.076, 13.306], [-8.187, 6.18, 13.775], [-1.977, 7.943, 14.316], [-7.509, 9.515, 14.971], [-0.614, 2.711, 15.141], [1.321, 4.668, 15.842], [0.012, 0.161, 15.582], [-3.997, 5.988, 15.637], [1.923, 1.991, 15.815], [-3.291, 3.342, 15.763], [-9.314, 7.346, 15.915], [-1.332, 5.313, 15.797], [-6.629, 6.669, 15.905], [-4.679, 8.605, 15.884], [0.178, 5.866, 17.858], [-10.686, 8.297, 17.884], [-4.929, 6.92, 17.894], [-3.01, 4.989, 17.846], [2.766, 3.516, 17.827], [-8.208, 6.135, 17.95], [-0.66, 2.719, 17.896], [-7.243, 9.103, 18.233], [-6.004, 3.982, 17.925], [-3.274, 3.323, 19.94], [-9.984, 9.928, 19.843], [-4.652, 8.595, 20.005], [-1.32, 5.279, 19.922], [-12.026, 7.855, 20.078], [-6.629, 6.624, 19.994], [1.359, 4.59, 19.843], [-9.31, 7.268, 19.989], [-3.944, 5.931, 20.12], [-0.694, 2.656, 21.366], [-7.333, 9.307, 21.586], [-5.963, 3.963, 21.457], [0.24, 5.763, 22.09], [-10.432, 8.454, 22.113], [-5.098, 7.087, 22.221], [-2.903, 4.915, 22.918], [2.357, 3.606, 22.7], [-8.227, 6.225, 22.867], [-0.937, 6.97, 24.218], [0.361, 1.643, 24.15], [-6.246, 8.275, 24.344], [-2.311, 2.241, 24.381], [-8.927, 8.972, 24.282], [-3.574, 7.64, 24.402], [-0.268, 4.289, 24.312], [-6.919, 10.957, 24.331], [-5.632, 5.586, 24.414], [-0.607, 2.666, 26.345], [-7.408, 9.344, 26.363], [-5.903, 3.896, 26.491], [-0.147, 5.885, 26.462], [-10.574, 8.657, 26.349], [-5.119, 7.155, 26.486], [2.525, 3.7, 26.083], [-8.345, 6.249, 26.339], [-3.028, 4.88, 26.455]]}, "structure_relaxed_in_r2scan": {"lattice_angstrom": [[4.002, 4.002, 0.0], [-12.007, 8.005, 0.0], [2.354, 0.617, 44.559]], "species": ["Rh", "Rh", "Rh", "Rh", "Rh", "Rh", "Rh", "Rh", "Rh", "La", "La", "La", "Te", "Rh", "Rh", "La", "La", "La", "Te", "Te", "Te", "Te", "Te", "Be", "Be", "Be", "Be", "Be", "Te", "Te", "Te", "Te", "Te", "Be", "Be", "Be", "Be", "Be", "Te", "Te", "Te", "Te", "Te", "Be", "Be", "Be", "Be", "Be", "Te", "Te", "Te", "Te", "Te", "Be", "Be", "Be", "Be", "Be", "Te", "Te", "Te", "Te", "Te", "Be", "Be", "Be", "Be", "Be", "Te", "Te", "Te", "Te", "Te", "Be", "Be", "Be", "Be", "Be", "Te", "Te", "Te", "Te", "Te", "Be", "Be", "Be", "Be", "Be", "Te", "Te", "Te", "Te", "Te", "Be", "Be", "Be", "Be", "Be", "Te", "Te", "Te", "Te", "Te", "La", "La", "La", "La", "Rh", "La", "La", "Rh", "Rh", "Rh", "Rh", "Rh", "Rh", "Rh", "Rh", "Rh", "Rh", "Rh", "Rh", "Rh", "Rh", "Rh", "Rh", "La", "La", "La", "Rh", "Rh", "Rh", "Rh", "Rh", "Rh", "Rh", "Rh", "Rh", "La", "La", "La", "Rh", "Rh", "Rh", "La", "La", "La", "Rh", "Rh", "Rh", "Rh", "Rh", "Rh", "Rh", "Rh", "Rh", "Rh", "Rh", "Rh", "Rh", "Rh", "Rh", "La", "La", "La"], "cartesian_positions_angstrom": [[-9.145, 10.406, -16.256], [-0.735, 5.556, -16.198], [-11.361, 8.371, -16.224], [-8.546, 7.638, -16.24], [-2.737, 3.597, -16.077], [-5.947, 6.967, -16.25], [1.962, 4.91, -15.943], [-3.962, 8.933, -15.843], [-3.415, 6.247, -15.701], [-0.13, 2.882, -14.994], [-6.429, 9.996, -14.748], [-5.41, 4.064, -14.55], [-9.677, 8.939, -14.132], [0.615, 6.011, -13.908], [-4.027, 7.963, -13.281], [-6.734, 7.112, -13.563], [-2.164, 4.685, -13.214], [2.38, 4.114, -13.044], [-4.135, 6.114, -11.328], [0.033, 2.259, -11.387], [0.098, 6.278, -11.326], [-7.824, 9.886, -11.36], [-8.13, 5.735, -11.232], [-2.027, 6.077, -9.943], [-9.888, 9.978, -10.007], [-6.106, 5.967, -9.87], [-1.927, 2.104, -9.883], [-6.041, 9.963, -9.79], [2.064, 4.02, -8.554], [-9.988, 8.025, -8.5], [-1.988, 7.999, -8.458], [-1.974, 4.079, -8.485], [-6.052, 7.956, -8.419], [0.053, 4.028, -7.104], [-11.986, 8.023, -7.089], [-4.019, 7.988, -7.059], [-3.977, 4.011, -7.063], [-8.031, 8.009, -7.032], [0.007, 2.021, -5.674], [-8.017, 5.994, -5.646], [-8.005, 10.027, -5.652], [0.019, 6.008, -5.661], [-4.0, 5.999, -5.644], [-6.004, 10.006, -4.245], [-2.001, 6.004, -4.245], [-6.004, 6.004, -4.245], [2.001, 2.001, -4.245], [-2.001, 2.001, -4.245], [-10.006, 8.005, -2.83], [-2.001, 8.005, -2.83], [-6.004, 8.005, -2.83], [2.001, 4.002, -2.83], [-2.001, 4.002, -2.83], [-4.002, 8.005, -1.415], [0.0, 4.002, -1.415], [-4.002, 4.002, -1.415], [-8.005, 8.005, -1.415], [4.002, 4.002, -1.415], [-8.005, 6.004, 0.0], [0.0, 6.004, 0.0], [-4.002, 6.004, 0.0], [-8.005, 10.006, 0.0], [0.0, 2.001, 0.0], [-2.001, 6.004, 1.415], [2.001, 2.001, 1.415], [-2.001, 2.001, 1.415], [-6.004, 6.004, 1.415], [-6.004, 10.006, 1.415], [-2.001, 8.005, 2.83], [2.001, 4.002, 2.83], [-2.001, 4.002, 2.83], [-6.004, 8.005, 2.83], [-10.006, 8.005, 2.83], [0.0, 4.002, 4.245], [-8.005, 8.005, 4.245], [4.002, 4.002, 4.245], [-4.002, 4.002, 4.245], [-4.002, 8.005, 4.245], [0.007, 5.995, 5.658], [-8.007, 10.004, 5.671], [0.007, 1.995, 5.659], [-4.004, 6.0, 5.652], [-8.007, 6.003, 5.66], [-2.003, 5.983, 7.055], [-6.004, 5.993, 7.065], [-6.0, 9.996, 7.078], [-1.987, 1.984, 7.068], [1.996, 1.992, 7.084], [-1.994, 7.98, 8.458], [-5.994, 7.992, 8.486], [-2.001, 3.978, 8.467], [-10.009, 7.996, 8.515], [1.996, 3.989, 8.511], [-3.968, 7.931, 9.886], [-7.986, 7.959, 9.9], [-4.01, 3.931, 9.87], [-0.015, 0.015, 9.918], [-0.024, 4.034, 9.903], [-7.909, 5.954, 11.281], [-3.88, 5.909, 11.261], [-0.053, 2.026, 11.329], [-7.975, 9.953, 11.448], [-0.064, 6.008, 11.411], [-10.111, 8.065, 13.14], [-5.63, 7.555, 13.204], [1.898, 4.062, 13.298], [-2.099, 4.006, 13.348], [-8.274, 6.23, 13.863], [-1.992, 7.918, 14.301], [-7.546, 9.515, 14.947], [-0.612, 2.762, 15.123], [1.297, 4.871, 15.531], [0.051, 0.242, 15.481], [-4.019, 6.086, 15.591], [1.935, 2.064, 15.875], [-3.418, 3.46, 15.838], [-9.341, 7.389, 16.059], [-1.39, 5.427, 15.821], [-6.641, 6.694, 15.902], [-4.682, 8.684, 16.017], [0.359, 5.676, 17.801], [-10.818, 8.363, 17.893], [-4.948, 6.846, 17.896], [-3.051, 5.097, 17.876], [2.714, 3.71, 17.8], [-8.084, 6.202, 18.022], [-0.713, 2.792, 17.876], [-7.198, 9.15, 18.231], [-5.972, 3.951, 17.942], [-3.289, 3.305, 19.86], [-9.98, 9.976, 19.739], [-4.681, 8.59, 19.969], [-1.304, 5.287, 19.856], [-12.053, 7.85, 20.111], [-6.608, 6.636, 20.084], [1.356, 4.637, 19.938], [-9.37, 7.291, 19.948], [-3.977, 5.949, 20.168], [-0.688, 2.691, 21.386], [-7.362, 9.304, 21.598], [-5.948, 3.942, 21.445], [0.238, 5.764, 22.109], [-10.392, 8.562, 22.057], [-5.024, 7.182, 22.258], [-2.896, 4.908, 22.887], [2.371, 3.639, 22.78], [-8.262, 6.207, 22.826], [-0.966, 6.945, 24.212], [0.338, 1.651, 24.114], [-6.268, 8.221, 24.409], [-2.348, 2.258, 24.42], [-9.001, 8.918, 24.33], [-3.591, 7.59, 24.536], [-0.294, 4.314, 24.396], [-6.907, 11.017, 24.264], [-5.735, 5.553, 24.222], [-0.61, 2.568, 26.37], [-7.406, 9.494, 26.286], [-5.74, 4.178, 26.472], [-0.167, 5.978, 26.499], [-10.719, 8.739, 26.366], [-5.221, 6.814, 26.443], [2.382, 3.65, 26.178], [-8.38, 6.307, 26.322], [-2.86, 4.858, 26.409]]}}], "notes_on_the_results": {"notes": ["in cells 1 and 2 the two interfaces together are rich in the semiconductor's anions, as the search could choose among a face's endings and add atoms; a real contact with fewer to draw on could have another barrier", "in 1 of its 2 cells the two crystals have mixed, so the interface isn't abrupt: the barrier there is that of the mixed layer found, and not of the contact's own crystal and face, and the interface energy includes the heat of that reaction, as far as this thin cell and short search let it go", "the search could add or remove atoms at the chemical potentials given, as if from a reservoir, and the interface energy includes what that gained; had the two crystals been their only source, with pure elements left over, the same cells would give 0.54 J/m², or less if those elements reacted in turn"]}, "run_times": ["structure search with the learned potential PET-MAD, 2 runs (94 to 165 atoms): 639 to 908 s each on 16 vCPUs (AMD EPYC, Intel Xeon).", "r²SCAN relaxation in our DFT code, 2 runs (94 to 165 atoms): 214 to 900 s each on 16 vCPUs (AMD EPYC).", "r²SCAN single point in our DFT code (94 atoms): 1,019 s on 16 vCPUs (Intel Xeon).", "r²SCAN single point in our DFT code (165 atoms): 201 s on 60 vCPUs (Intel Xeon)."]}